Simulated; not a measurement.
{"formula": "HfZr2Pd4Sb4", "space_group": "Pm", "property": "orbital make-up of the electronic states", "method": {"name": "r²SCAN, with Löwdin's projections of the states", "program": "our DFT code", "known_error": "In our tests on 61 crystals, our DFT code and VASP agreed within 0.05 eV on a centre and 1 point on a share nine times in ten, but another choice of orbitals often changes a share by 10 to 60% of itself, and typically moves a centre by 0.1 eV, or by 0.3 for an early metal's d and 0.7 for a metal's p."}, "notes": ["Our DFT code projects the states on free atoms' orbitals, made orthogonal by Löwdin's method, and our own script averages over energy, so counts and shares are approximate.", "A shell's centre is the mean energy of the middle 80% of its filled states, over all its element's atoms, and its marks are the means around their 10% and 90% points. Its count includes its share of the bonds, so a formally empty shell has one too.", "Energies are from the Fermi level, and states are counted down to −12 eV, or −17 for Hf 5d, Zr 4d, Sb 5s and Sb 5p. A shell may have gaps between its marks, so its centre is a mean and needn't be a level. Weight in a distant band can pull a mark far out, and the centre too.", "Densities of states are of both spins, and are converged to about 5%, except beside narrow peaks and in dips. Those at the Fermi level are averaged over about 0.1 eV, so beside a steep edge they take in its tail.", "The rest of the states lies in shells that aren't named, such as most elements' outer s, or in no orbital, as between the atoms. Most metals' empty p shells aren't projected on, so their neighbours' counts and shares take in part of that weight.", "These states are calculated without spin–orbit coupling, which would split Hf 5d and Sb 5p."], "structure": {"cell": {"a": 6.899, "b": 4.183, "c": 7.979, "beta": 90.77}, "sites": [["Hf", "1a", 0, 0, 0], ["Zr", "1b", 0.0735, 0.5, 0.3968], ["Zr", "1b", 0.5618, 0.5, 0.5014], ["Pd", "1a", 0.3804, 0, 0.2687], ["Pd", "1a", 0.9049, 0, 0.6401], ["Pd", "1b", 0.1468, 0.5, 0.7664], ["Pd", "1b", 0.6841, 0.5, 0.1366], ["Sb", "1a", 0.3003, 0, 0.6025], ["Sb", "1a", 0.7856, 0, 0.3198], ["Sb", "1b", 0.2895, 0.5, 0.0773], ["Sb", "1b", 0.7509, 0.5, 0.8169]], "relaxed_in": "r²SCAN", "starting_structure": "a calculated one from the Open Quantum Materials Database"}, "values": {"filled_shells": {"Hf 5d": {"electrons_per_atom": 3.0, "centre_eV": -2.75, "lower_mark_eV": -7.1, "upper_mark_eV": -0.7}, "Zr 4d": {"electrons_per_atom": 3.1, "centre_eV": -2.54, "lower_mark_eV": -6.6, "upper_mark_eV": -0.7}, "Pd 4d": {"electrons_per_atom": 9.3, "centre_eV": -3.68, "lower_mark_eV": -5.3, "upper_mark_eV": -1.9}, "Sb 5s": {"electrons_per_atom": 1.5, "centre_eV": -10.31, "lower_mark_eV": -11.2, "upper_mark_eV": -5.6}, "Sb 5p": {"electrons_per_atom": 3.6, "centre_eV": -3.72, "lower_mark_eV": -5.9, "upper_mark_eV": -1.1}}, "states_at_the_fermi_level_per_eV_per_atom": 0.18, "mean_states_per_eV_per_atom_in_ranges_from_the_fermi_level": {"−1.5 to 0 eV": 0.5, "−0.3 to 0 eV": 0.13, "0 to 0.3 eV": 0.39, "0 to 1.5 eV": 0.56}, "shares_at_the_fermi_level_percent": {"Zr 4d": 41, "Sb 5p": 20, "Pd 4d": 18, "Hf 5d": 14, "Sb 5s": 2, "the rest": 5}, "states_at_the_fermi_level_per_eV_per_atom_of_its_element": {"Hf 5d": 0.29, "Zr 4d": 0.41, "Pd 4d": 0.093, "Sb 5s": 0.008, "Sb 5p": 0.1}}, "ground_state": {"method": "r²SCAN", "program": "our DFT code", "energy_above_hull_meV_per_atom": 86, "magnetic_order": "none"}, "notes_on_the_results": {"notes": ["Within 1.5 eV of the Fermi level the density of states, per eV and atom and averaged over about 0.1 eV, is highest (0.91) at −0.95 eV. Within 1.5 eV of the Fermi level it is lowest (0.12) at −0.15 eV."]}, "run_times": {"this_property": ["Our DFT code, r²SCAN single point with density of states (11 atoms, 225 k-points, 1,440-point k-mesh for the density of states): 3.0 min on 16 vCPUs (Intel Xeon)."]}}